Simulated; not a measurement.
{"formula": "Ce2OSBr2", "space_group": "Pmc2_1", "property": "refractive index and optical absorption", "method": {"name": "r²SCAN+rVV10 by independent particles, moved to HSE06's gap, without excitons, local fields, phonons or spin–orbit coupling", "program": "dft", "known_error": "We have no test on magnets, and in our tests on 54 other crystals with direct gaps over 1.2 eV, it missed the refractive index measured below the gap by 3% on average."}, "notes": ["Spin–orbit coupling, which is left out, splits a partly filled f shell, and may change the gap and this spectrum markedly.", "The onsets share the error of HSE06's gap. We have no test on such magnets, and in our tests on 44 magnetic insulators of 3d metals HSE06 missed the measured gap by 0.7 eV on average.", "The remaining notes are on the crystal's structure and ground state.", "r²SCAN leaves the 4f electron of trivalent Ce at the Fermi level, which can make an insulator a metal. A partly filled 4f shell has several states in r²SCAN, and a calculation can end in one that is up to 0.1 eV per atom above the lowest.", "Beside the open 4f shell of trivalent Ce, Eu or Yb, the gap in r²SCAN+rVV10 usually opens at the 4f levels, and was 4 to 8 times too narrow in our tests on five oxides.", "r²SCAN+rVV10 can choose the wrong magnetic order, or give one to a crystal that really has none."], "caution": "Some of these results are doubtful; see the notes after them.", "structure": {"cell": {"a": 4.084, "b": 10.575, "c": 7.232}, "sites": [["Ce", "2a", 0, 0.0735, 0], ["Ce", "2b", 0.5, 0.2351, 0.4114], ["O", "2a", 0, 0.1326, 0.3409], ["S", "2b", 0.5, 0.057, 0.6998], ["Br", "2a", 0, 0.401, 0.5875], ["Br", "2b", 0.5, 0.2957, 0.0172]], "relaxed_in": "r²SCAN+rVV10", "starting_structure": "a calculated one from the Alexandria database"}, "values": {"refractive_index_at_long_wavelengths": 2.03, "electronic_permittivity": 4.12, "refractive_index_at_589_nm": 2.1, "refractive_index_at_589_nm_by_polarisation": {"along a": 2.1, "along b": 2.06, "along c": 2.13}, "birefringence_at_long_wavelengths": 0.052, "birefringence_at_589_nm": 0.067, "abbe_number": null, "onset_of_direct_absorption_at_1_per_μm_eV": 2.62, "onset_above_band_gap_eV": 0.01, "onset_of_direct_absorption_at_10_per_μm_eV": 5.32, "direct_absorption_at_589_nm_per_μm": 0, "efficiency_of_an_ideal_solar_cell_0.5_μm_thick_by_direct_absorption_percent": 8.9}, "ground_state": {"method": "r²SCAN+rVV10", "program": "dft", "energy_above_hull_meV_per_atom": 80, "magnetic_order": "antiferromagnetic", "kind_of_order_is_decided_in_this_method": false}, "notes_on_the_results": {"notes": ["Every transition is moved up by 2.20 eV, which makes the least direct gap 2.62 eV, as in HSE06. That is also its band gap.", "The transition across r²SCAN+rVV10's least direct gap is forbidden or nearly so: its Kane energy 2|p|²/m is under 0.01 eV. No transition at that point up to 3.0 eV higher has a mean Kane energy of 1 eV.", "Some polarisation reaches 1 per μm at 2.62 eV, and at 2.72 eV all of them do, a spread of 0.10 eV. By axis, it is first reached at 2.72 eV along a, 2.62 eV along b and 2.62 eV along c.", "Up to 10 eV, the mean ε₂, smoothed by 0.1 eV, has peaks of 0.57 at 2.8 eV, 0.44 at 3.2 eV, 0.54 at 3.6 eV and 6.1 at 9.3 eV.", "The mean index rises by 0.1031 from 656 to 486 nm, for an Abbe number of 10.7, which doesn't count, since the crystal absorbs at or near those wavelengths.", "Sunlight (AM1.5G) offers 4.9 mA/cm² above the band gap of 2.62 eV, of which a film 500 nm thick on a mirror, with no reflection at its front, absorbs 4.2. With only the radiative loss of a perfect absorber with that gap, a film's efficiency would be 8.9%. That is as uncertain as the absorption near the edge.", "The shift exceeds the gap that it corrects, so the strength of the absorption near the edge is uncertain. Where that absorption is strong, the index is uncertain too, even at long wavelengths. In a magnet one shift for all transitions is crude, and those within an ion's own shell, which colour many such crystals, are missing. Local fields would lower the index and the absorption most for light polarised perpendicular to its layers. In our tests on four layered semiconductors, that index less the one within the layers was 0.2 to 0.6 too high, so a large birefringence may be half the real one, and a small one many times too small or of the wrong sign. r²SCAN+rVV10 misplaces the f levels of Ce, so the transitions from or to them are unreliable.", "The order of its spins splits polarisations that the given structure makes alike, so the spread of the onsets is unsure, and the birefringence may owe something to that order.", "The remaining notes are on the crystal's structure and ground state.", "One compound that might be among its lowest competing phases, Ce₁₀OS₁₄ (from the Materials Project, space group I4_1/acd, with 100 atoms in its primitive cell), went uncalculated, so the energy above the hull may be too low.", "The magnetic order is undecided, since the states that were compared may fill their orbitals differently."]}, "run_times": {"this_property": ["HSE06 single point with band energies, with its SCF unconverged, 2 runs (24 atoms, 18 k-points, bands at 6 k-points, spin-polarised): 4.0 to 10 min each on 32 vCPUs (Intel Xeon).", "PBEsol+U single point, with its SCF unconverged (24 atoms, 4 k-points, spin-polarised): 4.4 min on 4 vCPUs (Intel Xeon).", "PBEsol+U single point, with its SCF unconverged (24 atoms, 4 k-points, spin-polarised): 4.3 min on 16 vCPUs (Intel Xeon).", "PBEsol+U single point (24 atoms, 4 k-points, spin-polarised): 6.0 min on 16 vCPUs (Intel Xeon).", "PBEsol+U single point (24 atoms, 4 k-points, spin-polarised): 1.8 min on 4 vCPUs (Intel Xeon).", "PBEsol+U search for the lowest filling of the orbitals (24 atoms, 4 k-points, spin-polarised, light settings): 16 min on 4 vCPUs (Intel Xeon).", "HSE06 single point with band energies (24 atoms, 18 k-points, bands at 6 k-points, spin-polarised): 32 min on 32 vCPUs (Intel Xeon).", "r²SCAN+rVV10 single point with independent-particle optics, 2 runs (24 atoms, 72 k-points, spin-polarised): 29 min (1 k-point for the optics, 127 empty bands) and 93 min (209 empty bands, k·p interpolation between the k-points) on 16 vCPUs (Intel Xeon).", "Together these used 61 vCPU-hours."]}}